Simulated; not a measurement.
{"property": "migration barrier of a dopant or an impurity", "host": "Rh", "host_structure": "fcc", "guest": "Ag", "defect": "Ag on a site of Rh, paired with a vacancy of Rh", "definition": "The highest point of the lowest path that was found on which the guest can travel without end in at least one direction, counted from the defect's lowest form (a form is a relaxed local minimum). As for diffusion in equilibrium, the path needn't pass through that form, though a guest that starts there has to get out of it first. Only paths on which the vacancy stays within 3.9 Å of the guest's site count, so the path has any way that the vacancy needs round the guest as well as their exchange. It leaves out the energy to form the vacancy.", "method": "Plane-wave PAW DFT in our DFT code, on the host's r²SCAN lattice, with the supercell fixed and all atoms free. Forms were relaxed from many starts and joined by climbing-image elastic bands, in r²SCAN at 420 eV, in 108 sites with 2×2×2 k-points. In all it took 7 relaxations and 9 bands in r²SCAN. r²SCAN's barrier is from single points on the deciding structures, at 520 eV with 4×4×4 k-points. It has no spin polarisation. There is no zero-point, thermal, spin–orbit or added dispersion term.", "known_errors": "r²SCAN missed 10 measured activation energies of solutes in Cu and Al by 0.23 eV on average (at worst 0.56 too low). No other host was checked. The search can miss a lower form or path. A second one, with other random starts and twice the effort, moved 3 of 97 barriers by over 0.1 eV. VASP, on the same structures, came within 0.02 eV of 18 r²SCAN barriers of closed-shell defects in hosts with a gap, on average, and 0.11 at worst.", "migration_barrier_eV": {"r2SCAN": 1.88}, "r2SCAN_barrier_is_for_travel": "in all three dimensions", "highest_hop_in_which_the_guest_moves": {"top_over_the_lowest_form_eV": {"r2SCAN": 1.05}, "top_over_its_own_lower_end_in_r2SCAN_as_relaxed_eV": 0.98}, "diffusion_by_thermal_vacancies": {"about": "The activation energy is the formation energy, less the binding (positive if they attract), plus the migration barrier, all in r²SCAN.", "r2SCAN_vacancy_formation_eV": 1.81, "r2SCAN_binding_of_the_lowest_pair_eV": 0.18, "r2SCAN_activation_energy_eV": 3.51}, "directions": {"about": "These are r²SCAN's as relaxed, and those by extent count from form A. Directions and planes are in the conventional cell, and stand for their equivalents, which together may span more dimensions than one path does. All but the lowest had a lighter search, and so are upper bounds.", "r2SCAN_barriers_by_extent_of_travel_eV": {"in all three dimensions": 1.76}}, "path": {"about": "Structures and energies here are r²SCAN's as relaxed, before the final single points, and energies count from form A. A letter stands for all of a form's copies by symmetry, and a hop may be taken either way. Up to five of the lowest forms are listed, with those on the path. Other atoms than those named may lie well off their sites.", "forms": {"A": {"r2SCAN_energy_eV": 0.0, "is": "Ag on a site of Rh, with a site of Rh empty 2.7 Å from its own. Nearest to the guest are 11 Rh at 2.68 to 2.83 Å."}, "B": {"r2SCAN_energy_eV": 0.22, "is": "Ag on a site of Rh, with a site of Rh empty 3.8 Å from its own. Nearest to the guest are 12 Rh at 2.72 to 2.74 Å."}}, "hops": [{"hop": 1, "between": ["A", "B"], "largest_moves": "Rh by 2.6 Å", "r2SCAN_energies_along_it_eV": [0.0, 0.53, 1.35, 1.76, 1.36, 0.6, 0.22], "is_the_highest": true}, {"hop": 2, "between": ["A", "A"], "largest_moves": "Ag by 2.4 Å", "r2SCAN_energies_along_it_eV": [0.0, 0.26, 0.81, 0.98, 0.78, 0.26, 0.0]}], "a_sequence_of_hops_that_repeats": [1, 1, 2], "at_the_highest_saddle": "Nearest to the guest are 12 Rh at 2.69 to 2.88 Å."}, "r2SCAN_as_relaxed_by_sites_in_the_supercell_eV": {"108": 1.76}, "structures": {"about": "The cells are the host's r²SCAN ones. The atoms are those within 4.5 Å of the guest, in Å from it, as r²SCAN relaxed them. The saddle needn't lie beside the lowest form.", "space_group": "Fm-3m (225)", "conventional_cell_ang": [[3.8, 0.0, 0.0], [0.0, 3.8, 0.0], [0.0, 0.0, 3.8]], "supercell_ang": [[0.0, 0.0, 11.4], [11.4, 0.0, 0.0], [0.0, 11.4, 0.0]], "lowest_form": ["Ag 0.00 0.00 0.00", "Rh 1.85 -0.08 -1.94", "Rh 1.85 -0.08 1.94", "Rh -0.08 1.85 1.94", "Rh -0.08 1.85 -1.94", "Rh -2.00 1.84 0.00", "Rh 1.84 -2.00 0.00", "Rh -2.01 -0.09 -1.91", "Rh -0.09 -2.01 1.91", "Rh -2.01 -0.09 1.91", "Rh -0.09 -2.01 -1.91", "Rh -2.00 -2.00 0.00", "Rh -0.06 3.67 0.00", "Rh 3.67 -0.06 0.00", "Rh -0.09 -0.09 3.78", "Rh -0.09 -0.09 -3.78", "Rh -3.88 -0.09 0.00", "Rh -0.09 -3.88 0.00"], "highest_saddle": ["Ag 0.00 0.00 0.00", "Rh 1.86 -0.09 -1.94", "Rh 1.86 -0.09 1.94", "Rh -1.94 1.89 0.00", "Rh 1.85 -2.01 0.00", "Rh -0.11 1.82 2.05", "Rh -0.11 1.82 -2.05", "Rh -1.99 -0.09 -1.92", "Rh -1.99 -0.09 1.92", "Rh -0.08 -2.02 -1.91", "Rh -0.08 -2.02 1.91", "Rh -2.00 -2.01 0.00", "Rh 0.94 2.73 0.00", "Rh 3.68 -0.07 0.00", "Rh -0.08 -0.11 -3.80", "Rh -0.08 -0.11 3.80", "Rh -3.86 -0.09 0.00", "Rh -0.08 -3.91 0.00"]}, "warnings_in_any_run_including_those_set_aside": {"cutoff_below_recommended": "The cutoff of 420 eV is below the recommended 500 eV."}, "run_times": ["a stretch of the search, which is many r²SCAN relaxations and elastic bands, in our DFT code, 2 runs (107 atoms): 1,063 to 6,306 s each on 16 vCPUs (AMD EPYC).", "r²SCAN single point, at the higher cutoff and on the finer mesh, in our DFT code, 5 runs (107 atoms): 327 to 380 s each on 16 vCPUs (AMD EPYC).", "r²SCAN relaxation and single point of a cell without the pair, in our DFT code, 3 runs (107 to 108 atoms): 446 to 477 s each on 16 vCPUs (AMD EPYC)."]}